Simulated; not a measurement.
{"formula": "Yb2MgS4", "space_group": "Fd-3m", "property": "Bader charges", "method": {"name": "r²SCAN, with Bader's analysis of the density", "program": "our DFT code", "known_error": "In our tests on over 100 crystals, our DFT code's and VASP's mean charges of an element differed by 0.01 e in the median, and by about 0.3 e at most, in perchlorates, where our DFT code's match a calculation with all the electrons."}, "notes": ["A Bader charge is not an oxidation state: in a salt it's usually smaller, and in an alloy it also counts how the atoms share the space.", "Our own script averages the atoms' charges, and gives any maximum of the density on a bond between two like atoms of a non-metal or metalloid to those atoms.", "The values leave out spin–orbit coupling.", "The remaining notes are on the crystal's structure and ground state.", "r²SCAN binds trivalent Yb too weakly, by about 0.6 eV for each Yb atom beyond its usual error, and divalent YbCl₂ by 0.4, in our tests against measurement. It also puts Yb's filled 4f levels too high, which narrows the gap of a compound of divalent Yb or closes it.", "Beside the open 4f shell of trivalent Ce, Eu or Yb, the gap in r²SCAN usually opens at the 4f levels, and was 4 to 8 times too narrow in our tests on five oxides.", "r²SCAN can choose the wrong magnetic order, or give one to a crystal that really has none."], "caution": "The crystal's structure or ground state is in some doubt; see the notes after the results.", "structure": {"origin_choice": 2, "cell": {"a": 11.009}, "sites": [["Yb", "16c", 0, 0, 0], ["Mg", "8b", 0.375, 0.375, 0.375], ["S", "32e", 0.2453, 0.2453, 0.2453]], "relaxed_in": "r²SCAN", "starting_structure": "a measured one from the Crystallography Open Database"}, "values": {"mean_charges_e": {"Yb": 1.88, "Mg": 1.69, "S": -1.36}, "mean_basin_volumes_Å3": {"Yb": 14.3, "Mg": 6.7, "S": 32.9}}, "ground_state": {"method": "r²SCAN", "program": "our DFT code", "energy_above_hull_meV_per_atom": 57, "magnetic_order": "antiferromagnetic", "kind_of_order_is_decided_in_this_method": false}, "notes_on_the_results": {"notes": ["The remaining notes are on the crystal's structure and ground state.", "Learned potentials relaxed some other structures of this formula and put them higher, and DFT didn't calculate them, so one may still be lower.", "The magnetic order is undecided, since the states that were compared may fill their orbitals differently.", "The ground state's band edges weren't searched for again with spin–orbit coupling, so its gap with that may be too wide."]}, "run_times": {"this_property": ["Our DFT code, r²SCAN single point with Bader charges (28 atoms, 216 k-points, spin-polarised): 10 min on 16 vCPUs (AMD EPYC)."]}}